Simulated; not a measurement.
{"formula": "NbNi2Ir", "space_group": "P4/mmm", "property": "Bader charges", "method": {"name": "r²SCAN, with Bader's analysis of the density", "program": "our DFT code", "known_error": "In our tests on over 100 crystals, our DFT code's and VASP's mean charges of an element differed by 0.01 e in the median, and by about 0.3 e at most, in perchlorates, where our DFT code's match a calculation with all the electrons."}, "notes": ["A Bader charge is not an oxidation state: in a salt it's usually smaller, and in an alloy it also counts how the atoms share the space.", "Our own script averages the atoms' charges, and gives any maximum of the density on a bond between two like atoms of a non-metal or metalloid to those atoms.", "Electrons between the atoms, as in an electride, count as an atom's unless the density has a maximum there.", "The values leave out spin–orbit coupling."], "caution": "The crystal's structure or ground state is in some doubt; see the notes after the results.", "structure": {"cell": {"a": 3.721, "c": 3.78}, "sites": [["Nb", "1a", 0, 0, 0], ["Ni", "2e", 0, 0.5, 0.5], ["Ir", "1c", 0.5, 0.5, 0]], "relaxed_in": "r²SCAN", "starting_structure": "a calculated one from the Alexandria database"}, "values": {"mean_charges_e": {"Nb": 1.44, "Ni": -0.19, "Ir": -1.05}, "mean_basin_volumes_Å3": {"Nb": 11.8, "Ni": 11.4, "Ir": 17.8}}, "ground_state": {"method": "r²SCAN", "program": "our DFT code", "energy_above_hull_meV_per_atom": 39, "magnetic_order": "none"}, "notes_on_the_results": {"notes": ["The remaining notes are on the crystal's structure and ground state.", "The crystal lies 39 meV per atom above another structure of this formula, one from OQMD in space group Cmcm."]}, "run_times": {"this_property": ["Our DFT code, r²SCAN single point with Bader charges (4 atoms, 3,888 k-points): 14 s on 4 vCPUs (AMD EPYC)."]}}